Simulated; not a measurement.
{"material": "amorphous Y₂O₃ on monolayer MoSe₂", "family": "amorphous insulators on monolayer channels", "design": {"channel": "MoSe2", "host": "Y", "guest": null, "share": 0.4, "nitrogen": 0}, "what": "one periodic stack of amorphous Y₂O₃ and monolayer MoSe₂, with two interfaces", "formula": "Mo12Y46H8O73Se24", "method": "A stack is periodic, with one perfect trigonal prismatic sheet of 12 formula units between the two faces of a film of the insulator. The film was melted and quenched alone by the learned potential PET-MAD, with every mass set to 25 u, and four hydrogens on each face, which extra anions balance (two H₂O in an oxide). Restraints kept it within 21 Å, the anions apart, and each hydrogen on an anion near its face. That potential, with D3's dispersion, laid the sheet on the film and set the stack's height. Then r²SCAN+rVV10 relaxed its atoms for up to about eight steps at Γ, and r²SCAN at one other k-point lined up the sheet and the film's middle by the potentials at their atoms. The insulator's edges are medians over 6 cells of the glass alone, which PET-MAD quenched and r²SCAN relaxed. They are from PBE0 with 1/ε∞ of exact exchange, in one snapshot of PET-MAD's zero-point and 300 K vibrations. The sheet is cut from the 2H crystal, as r²SCAN+rVV10 relaxes that. Its edges are the free sheet's in HSE06, each moved as spin–orbit coupling moves r²SCAN's. The code is our DFT code, but for the crystal, the spin–orbit shifts and the glass's ε∞, which are VASP's.", "check_against_measurements": {"summary": "This method failed its check, against 20 barriers for holes by photoemission on MoS₂ and WS₂ of one or more layers. A change of insulator was 1.31 eV off (root mean square), where 0.5 was allowed and predicting no change gives 1.28. The values were 1.0 eV off, and the worst, one each of TiO₂ and ZnO, 2.5 eV. Three changes of channel on silica were 0.95 eV off, against 0.57. Six conduction edges by internal photoemission were from 0.4 eV too low to 1.4 eV too high. These figures are from before hydrogen was tethered to the anions in the melt. The channel's gap, which the barrier for electrons subtracts, is unchecked, as are the density, the permittivity and the bonds.", "properties": {}}, "caveats": ["The barriers rest on the dipoles of the film's faces, which the potential and the assumed amount of hydrogen set, and the standard errors leave that out. The potential feels no long-range field, and nothing keeps a film unpolarised. So a stack's barriers are for the film's middle, between faces whose own can differ by 2 eV. An insulator that is grown on a sheet may meet it quite differently, and its screening of the sheet's gap isn't included.", "A stack has a gap if r²SCAN gives it over 0.3 eV at its one k-point. The others are averaged in, and the mean is unsound if they are the majority.", "By our own rule, a cell is partly crystallised if its cations' strongest Bragg peak is over half a perfect crystal's. Glassy ones have 0.15 to 0.4 of it, and some lie between.", "The hybrid's gaps of these glasses can miss those of real films by about 2 eV either way. Silica's is 9.9 eV against a measured 8.9 (Afanas'ev and Stesmans, 2000).", "The quick quench leaves defects in some films, such as molecules of water, or silicon with under four anions."], "this_stack": {"electron_barrier_ev": 2.955, "hole_barrier_ev": 0.709, "r2scan_gap_at_one_k_point_ev": 1.35}, "mean_of_all_stacks": {"electron_barrier_ev": 2.875, "hole_barrier_ev": 0.791, "percent_with_a_gap": 100.0}, "partly_crystallised": false, "strongest_bragg_peak_of_the_cations": 0.239, "closest_pair_across_without_hydrogen": {"atoms": "Se–O", "angstrom": 3.0}, "hydrogens_on_no_anion": 0, "oxygens_with_two_or_more_hydrogens": 0, "quench_ps": 15.3, "structure_from_learned_potential": {"lattice_angstrom": [[11.46, 0.0, 0.0], [-5.73, 9.924, 0.0], [0.0, 0.0, 24.993]], "sites_fractional": [["Mo", 0.1788, 0.6503, 0.0689], ["Se", 0.8449, 0.3174, 0.0019], ["Se", 0.8457, 0.3177, 0.1344], ["Mo", 0.3448, 0.9825, 0.0697], ["Se", 0.0125, 0.65, 0.0023], ["Se", 0.0113, 0.651, 0.1347], ["Mo", 0.1748, 0.1488, 0.0676], ["Se", 0.846, 0.8169, 0.0011], ["Se", 0.8464, 0.8175, 0.133], ["Mo", 0.3436, 0.4864, 0.0679], ["Se", 0.0105, 0.1505, 0.0006], ["Se", 0.0093, 0.1488, 0.1342], ["Mo", 0.5113, 0.8174, 0.0684], ["Se", 0.1776, 0.4849, 0.0016], ["Se", 0.1767, 0.483, 0.1351], ["Mo", 0.511, 0.3178, 0.068], ["Se", 0.1809, 0.9837, 0.0033], ["Se", 0.1772, 0.9841, 0.1346], ["Mo", 0.6783, 0.6501, 0.0679], ["Se", 0.3426, 0.3179, 0.0023], ["Se", 0.3412, 0.3174, 0.1313], ["Mo", 0.845, 0.9846, 0.067], ["Se", 0.5122, 0.6512, 0.0025], ["Se", 0.5125, 0.651, 0.1344], ["Mo", 0.6793, 0.152, 0.0685], ["Se", 0.3444, 0.817, 0.0026], ["Se", 0.3453, 0.8163, 0.1355], ["Mo", 0.8444, 0.4834, 0.0684], ["Se", 0.5107, 0.1492, 0.0029], ["Se", 0.5111, 0.1519, 0.1346], ["Mo", 0.0128, 0.8169, 0.0679], ["Se", 0.6769, 0.4825, 0.0019], ["Se", 0.6771, 0.4841, 0.1346], ["Mo", 0.0114, 0.317, 0.068], ["Se", 0.6771, 0.9845, 0.0016], ["Se", 0.679, 0.9851, 0.1337], ["Y", 0.9135, 0.0322, 0.2886], ["Y", 0.2151, 0.3776, 0.6109], ["O", 0.048, 0.2431, 0.2649], ["O", 0.3187, 0.9455, 0.2478], ["O", 0.1677, 0.7265, 0.6835], ["O", 0.1501, 0.0639, 0.7755], ["Y", 0.9158, 0.8195, 0.8594], ["Y", 0.955, 0.6659, 0.659], ["O", 0.5268, 0.7779, 0.5714], ["O", 0.7186, 0.5134, 0.7813], ["Y", 0.2222, 0.2293, 0.3034], ["O", 0.1506, 0.5321, 0.7852], ["O", 0.2654, 0.0931, 0.5739], ["Y", 0.8821, 0.1861, 0.8382], ["O", 0.0159, 0.747, 0.4617], ["O", 0.1854, 0.6744, 0.2768], ["Y", 0.4461, 0.1106, 0.6154], ["O", 0.8171, 0.1097, 0.3483], ["O", 0.2995, 0.8573, 0.4626], ["Y", 0.0256, 0.2915, 0.3839], ["O", 0.9535, 0.1966, 0.7569], ["Y", 0.2826, 0.2348, 0.5051], ["O", 0.6807, 0.2954, 0.2575], ["O", 0.5467, 0.5279, 0.3563], ["Y", 0.392, 0.5876, 0.3852], ["O", 0.3427, 0.0498, 0.6951], ["Y", 0.2914, 0.4918, 0.8309], ["Y", 0.6833, 0.382, 0.7102], ["O", 0.8242, 0.4964, 0.6068], ["O", 0.9131, 0.2423, 0.4595], ["O", 0.1577, 0.5134, 0.427], ["O", 0.0938, 0.0185, 0.2702], ["O", 0.9103, 0.4769, 0.7191], ["O", 0.3641, 0.911, 0.5698], ["Y", 0.3254, 0.2262, 0.7216], ["Y", 0.6319, 0.8532, 0.8359], ["O", 0.1476, 0.8768, 0.364], ["Y", 0.3314, 0.7035, 0.737], ["Y", 0.3936, 0.0153, 0.3936], ["O", 0.8373, 0.9812, 0.8718], ["Y", 0.1886, 0.9092, 0.5183], ["Y", 0.5005, 0.3489, 0.4015], ["Y", 0.111, 0.8388, 0.2783], ["O", 0.8864, 0.4312, 0.5143], ["O", 0.9504, 0.4007, 0.3325], ["O", 0.2623, 0.5321, 0.675], ["O", 0.8213, 0.9308, 0.452], ["Y", 0.7354, 0.2417, 0.3356], ["O", 0.6741, 0.5905, 0.5276], ["O", 0.8856, 0.9929, 0.594], ["Y", 0.6865, 0.6868, 0.3043], ["O", 0.3868, 0.1891, 0.341], ["O", 0.1203, 0.3004, 0.8637], ["O", 0.7945, 0.8186, 0.793], ["O", 0.3529, 0.878, 0.778], ["O", 0.258, 0.5646, 0.5551], ["O", 0.5079, 0.7406, 0.4517], ["O", 0.4915, 0.3123, 0.6627], ["O", 0.8777, 0.667, 0.2798], ["O", 0.8212, 0.5935, 0.8815], ["O", 0.1573, 0.1959, 0.6668], ["Y", 0.321, 0.7273, 0.6155], ["Y", 0.934, 0.9975, 0.7363], ["O", 0.0903, 0.03, 0.4896], ["Y", 0.9437, 0.5461, 0.8041], ["O", 0.4, 0.4089, 0.5679], ["O", 0.5466, 0.2343, 0.7703], ["O", 0.1179, 0.9737, 0.8897], ["O", 0.0262, 0.7838, 0.5799], ["O", 0.6743, 0.3167, 0.4046], ["O", 0.5406, 0.7558, 0.3274], ["O", 0.3442, 0.3519, 0.7946], ["Y", 0.1812, 0.8902, 0.745], ["O", 0.3456, 0.7938, 0.3686], ["Y", 0.9972, 0.9296, 0.4114], ["O", 0.8174, 0.3439, 0.8426], ["O", 0.0772, 0.1327, 0.3715], ["Y", 0.4916, 0.8933, 0.5033], ["Y", 0.4047, 0.828, 0.2887], ["Y", 0.8016, 0.2952, 0.599], ["O", 0.0027, 0.3478, 0.6252], ["Y", 0.4845, 0.5963, 0.5165], ["Y", 0.63, 0.356, 0.8407], ["Y", 0.6767, 0.9146, 0.3934], ["O", 0.7434, 0.8732, 0.6946], ["O", 0.2317, 0.4286, 0.3317], ["Y", 0.046, 0.391, 0.7111], ["Y", 0.1028, 0.4565, 0.2742], ["O", 0.5885, 0.0355, 0.437], ["Y", 0.8763, 0.6195, 0.5248], ["O", 0.6025, 0.2675, 0.5585], ["O", 0.4056, 0.3157, 0.2485], ["O", 0.6572, 0.1763, 0.6655], ["Y", 0.9121, 0.0789, 0.5134], ["O", 0.8278, 0.8572, 0.3487], ["Y", 0.2145, 0.1814, 0.8497], ["Y", 0.0784, 0.4331, 0.505], ["O", 0.1147, 0.2697, 0.5336], ["Y", 0.7109, 0.2367, 0.4787], ["Y", 0.5314, 0.0419, 0.7404], ["Y", 0.4551, 0.1508, 0.2636], ["Y", 0.0688, 0.0021, 0.6175], ["Y", 0.6608, 0.673, 0.7354], ["O", 0.0243, 0.7593, 0.8049], ["O", 0.7428, 0.8598, 0.2436], ["Y", 0.6032, 0.4494, 0.5962], ["O", 0.6681, 0.0362, 0.8035], ["O", 0.4268, 0.2495, 0.8854], ["O", 0.4361, 0.6822, 0.8809], ["O", 0.3886, 0.1583, 0.4545], ["O", 0.7148, 0.0895, 0.5484], ["Y", 0.6772, 0.9336, 0.6242], ["Y", 0.1507, 0.7034, 0.4063], ["O", 0.0089, 0.8749, 0.6896], ["O", 0.7111, 0.5787, 0.6726], ["O", 0.532, 0.0513, 0.3194], ["O", 0.4783, 0.8606, 0.6767], ["O", 0.4867, 0.6714, 0.778], ["O", 0.3874, 0.4298, 0.4514], ["H", 0.8709, 0.581, 0.2868], ["H", 0.7242, 0.8582, 0.2061], ["H", 0.4088, 0.3583, 0.215], ["H", 0.7208, 0.3692, 0.2328], ["H", 0.8412, 0.5743, 0.9168], ["H", 0.1777, 0.9375, 0.8879], ["H", 0.4143, 0.6929, 0.917], ["H", 0.4255, 0.2138, 0.9204]]}, "structure_after_r2scan": {"lattice_angstrom": [[11.46, 0.0, 0.0], [-5.73, 9.924, 0.0], [0.0, 0.0, 24.993]], "sites_fractional": [["Mo", 0.1271, 0.5692, 0.07], ["Se", 0.795, 0.2356, 0.0017], ["Se", 0.7934, 0.2344, 0.1355], ["Mo", 0.2935, 0.9017, 0.0703], ["Se", 0.9608, 0.5682, 0.0032], ["Se", 0.9585, 0.5664, 0.1366], ["Mo", 0.1234, 0.0656, 0.0694], ["Se", 0.795, 0.7374, 0.0023], ["Se", 0.7919, 0.7345, 0.1352], ["Mo", 0.2917, 0.4009, 0.0692], ["Se", 0.9602, 0.0685, 0.0019], ["Se", 0.9589, 0.068, 0.1363], ["Mo", 0.4585, 0.7344, 0.0685], ["Se", 0.1265, 0.4029, 0.0028], ["Se", 0.1263, 0.4019, 0.1363], ["Mo", 0.4584, 0.2357, 0.0679], ["Se", 0.1259, 0.8989, 0.0042], ["Se", 0.1254, 0.9001, 0.1369], ["Mo", 0.6268, 0.569, 0.068], ["Se", 0.288, 0.233, 0.0025], ["Se", 0.2896, 0.2317, 0.1346], ["Mo", 0.7938, 0.9029, 0.0688], ["Se", 0.4579, 0.5662, 0.0023], ["Se", 0.4605, 0.5687, 0.1352], ["Mo", 0.6273, 0.0705, 0.068], ["Se", 0.2917, 0.7354, 0.0029], ["Se", 0.2947, 0.736, 0.1366], ["Mo", 0.7934, 0.4006, 0.0688], ["Se", 0.4579, 0.0675, 0.0022], ["Se", 0.462, 0.0722, 0.1348], ["Mo", 0.959, 0.7335, 0.07], ["Se", 0.6278, 0.4022, 0.0018], ["Se", 0.6261, 0.4024, 0.1343], ["Mo", 0.9602, 0.2346, 0.0692], ["Se", 0.6266, 0.9021, 0.002], ["Se", 0.6247, 0.9029, 0.134], ["Y", 0.9336, 0.0534, 0.2895], ["Y", 0.2284, 0.3997, 0.6115], ["O", 0.0629, 0.2626, 0.2608], ["O", 0.33, 0.9609, 0.2459], ["O", 0.1837, 0.7507, 0.6837], ["O", 0.1645, 0.0878, 0.7764], ["Y", 0.9338, 0.8478, 0.8579], ["Y", 0.9712, 0.6907, 0.6586], ["O", 0.5404, 0.8013, 0.5702], ["O", 0.7383, 0.5428, 0.7806], ["Y", 0.2384, 0.256, 0.302], ["O", 0.1698, 0.5606, 0.7849], ["O", 0.2801, 0.1167, 0.574], ["Y", 0.8958, 0.2137, 0.8376], ["O", 0.0302, 0.7706, 0.4619], ["O", 0.1953, 0.6907, 0.2731], ["Y", 0.461, 0.1337, 0.6153], ["O", 0.8298, 0.1278, 0.3472], ["O", 0.3134, 0.8794, 0.4617], ["Y", 0.0368, 0.3114, 0.3843], ["O", 0.9732, 0.2287, 0.7576], ["Y", 0.2968, 0.2586, 0.5057], ["O", 0.687, 0.3058, 0.2572], ["O", 0.5559, 0.5472, 0.3548], ["Y", 0.4021, 0.6094, 0.3848], ["O", 0.3583, 0.0742, 0.6954], ["Y", 0.3113, 0.5196, 0.8304], ["Y", 0.6992, 0.4104, 0.7091], ["O", 0.8365, 0.5194, 0.6072], ["O", 0.9257, 0.2648, 0.4595], ["O", 0.1695, 0.5328, 0.4269], ["O", 0.1164, 0.0429, 0.2695], ["O", 0.9265, 0.5053, 0.7191], ["O", 0.3787, 0.9348, 0.5685], ["Y", 0.342, 0.2503, 0.7219], ["Y", 0.6505, 0.8809, 0.8347], ["O", 0.1662, 0.8976, 0.3635], ["Y", 0.35, 0.7308, 0.736], ["Y", 0.4039, 0.036, 0.394], ["O", 0.8507, 0.0087, 0.8731], ["Y", 0.2042, 0.9339, 0.518], ["Y", 0.5122, 0.3709, 0.4013], ["Y", 0.1236, 0.8579, 0.278], ["O", 0.9007, 0.4542, 0.5145], ["O", 0.9577, 0.4144, 0.332], ["O", 0.2786, 0.5572, 0.6746], ["O", 0.8377, 0.9559, 0.451], ["Y", 0.7419, 0.2547, 0.3369], ["O", 0.6872, 0.6115, 0.5266], ["O", 0.8999, 0.0147, 0.5933], ["Y", 0.7032, 0.7073, 0.3052], ["O", 0.3996, 0.2124, 0.34], ["O", 0.1406, 0.3304, 0.8641], ["O", 0.8172, 0.8531, 0.7921], ["O", 0.3712, 0.9047, 0.7774], ["O", 0.2719, 0.5865, 0.5548], ["O", 0.5223, 0.763, 0.4505], ["O", 0.5046, 0.3353, 0.662], ["O", 0.892, 0.6844, 0.2795], ["O", 0.8339, 0.6218, 0.8814], ["O", 0.1665, 0.2138, 0.6685], ["Y", 0.3352, 0.7515, 0.6144], ["Y", 0.9572, 0.0333, 0.7337], ["O", 0.1042, 0.054, 0.4897], ["Y", 0.959, 0.5724, 0.8039], ["O", 0.4129, 0.4319, 0.5673], ["O", 0.5619, 0.2622, 0.7691], ["O", 0.1321, 0.0044, 0.8939], ["O", 0.0426, 0.8062, 0.5797], ["O", 0.6846, 0.3368, 0.4044], ["O", 0.5576, 0.7791, 0.3245], ["O", 0.3619, 0.3769, 0.7956], ["Y", 0.1969, 0.9144, 0.7448], ["O", 0.3543, 0.8002, 0.3688], ["Y", 0.0119, 0.9508, 0.4119], ["O", 0.8314, 0.3715, 0.8427], ["O", 0.0881, 0.1526, 0.3682], ["Y", 0.5055, 0.9157, 0.5022], ["Y", 0.4139, 0.844, 0.2898], ["Y", 0.8167, 0.32, 0.5989], ["O", 0.0182, 0.3741, 0.6257], ["Y", 0.497, 0.6188, 0.5162], ["Y", 0.6439, 0.3843, 0.8392], ["Y", 0.6912, 0.9345, 0.3929], ["O", 0.7622, 0.9057, 0.6942], ["O", 0.2401, 0.4481, 0.3309], ["Y", 0.0637, 0.4219, 0.7112], ["Y", 0.1096, 0.4729, 0.2739], ["O", 0.6032, 0.058, 0.4356], ["Y", 0.8903, 0.6417, 0.5248], ["O", 0.6168, 0.2905, 0.5578], ["O", 0.4177, 0.3358, 0.2435], ["O", 0.6725, 0.2043, 0.6654], ["Y", 0.9261, 0.1017, 0.5132], ["O", 0.8444, 0.8769, 0.3495], ["Y", 0.2306, 0.208, 0.8501], ["Y", 0.0919, 0.4543, 0.5053], ["O", 0.1281, 0.2918, 0.5343], ["Y", 0.7241, 0.2595, 0.4791], ["Y", 0.5487, 0.0698, 0.7397], ["Y", 0.461, 0.1667, 0.2638], ["Y", 0.0833, 0.0243, 0.6168], ["Y", 0.6838, 0.7072, 0.7339], ["O", 0.0456, 0.7864, 0.807], ["O", 0.7769, 0.8754, 0.2414], ["Y", 0.6154, 0.4721, 0.5957], ["O", 0.686, 0.0647, 0.803], ["O", 0.4421, 0.2696, 0.8853], ["O", 0.4625, 0.7053, 0.8819], ["O", 0.3986, 0.1788, 0.4537], ["O", 0.7299, 0.1133, 0.5483], ["Y", 0.6918, 0.9587, 0.623], ["Y", 0.1621, 0.7225, 0.4078], ["O", 0.0238, 0.8979, 0.6895], ["O", 0.7237, 0.6042, 0.6715], ["O", 0.5377, 0.0666, 0.3194], ["O", 0.4935, 0.888, 0.675], ["O", 0.5075, 0.7006, 0.7768], ["O", 0.3991, 0.4518, 0.4509], ["H", 0.8912, 0.6021, 0.2888], ["H", 0.7255, 0.8824, 0.2124], ["H", 0.432, 0.3949, 0.2141], ["H", 0.7243, 0.3932, 0.2409], ["H", 0.8568, 0.6012, 0.916], ["H", 0.1901, 0.9659, 0.8916], ["H", 0.4418, 0.7173, 0.9181], ["H", 0.4387, 0.2187, 0.9166]]}, "definitions": "The barrier for holes is the channel's valence edge less the insulator's, and that for electrons is the insulator's conduction edge less the channel's. By our own rule, the glass's valence edge passes over one filled level for every 20 anions, which in oxides usually puts it 0.2 to 0.7 eV under the highest, and with nitrogen can put it further. Its conduction edge passes over up to as many empty levels that are spread over fewer than ten atoms.", "run_times": ["r²SCAN and HSE06 on the channel in our DFT code, 2 runs (3 to 12 atoms): 10 to 58 s each on 16 vCPUs (AMD EPYC).", "melt, quench and vibrations of the glass with PET-MAD, 6 runs (100 atoms): 794 to 1,457 s each on 4 vCPUs (AMD EPYC, Intel Xeon).", "r²SCAN relaxation of the glass in our DFT code, 6 runs (100 atoms): 71 to 793 s each on 16 vCPUs (AMD EPYC, Intel Xeon).", "levels of the glass in our DFT code, once with HSE06 and twice with dielectric-dependent PBE0, 6 runs (100 atoms): 268 to 374 s each on 16 vCPUs (AMD EPYC, Intel Xeon).", "melt and quench of the film with PET-MAD, 16 runs (127 atoms): 957 to 2,877 s each on 4 vCPUs (AMD EPYC, Intel Xeon).", "relaxation of the sheet on the film with PET-MAD and D3, 16 runs (163 atoms): 253 to 617 s each on 4 vCPUs (AMD EPYC, Intel Xeon).", "r²SCAN+rVV10 relaxation of the stack in our DFT code, 16 runs (163 atoms): 69 to 204 s each on 16 vCPUs (AMD EPYC, Intel Xeon)."]}